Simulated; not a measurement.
{"formula": "W2Ru3Ir3", "space_group": "Pm", "property": "electric field gradients and quadrupole couplings", "method": {"name": "r²SCAN", "program": "dft", "known_error": "These runs use's own PAW data, which differ from the ground state's."}, "notes": ["The gradients are for atoms at rest. Vzz is the tensor's principal value of largest size. A coupling is the size of eQVzz/h, for the isotope's tabulated quadrupole moment Q (Stone, IAEA, INDC(NDS)-0833, 2021). A site's number counts its element's sites in the structure's order.", "Spin–orbit coupling is left out, which can move the gradients at and beside W and Ir. In our tests it moved some heavy elements' by next to nothing, and Bi's in Bi₂Se₃ by over half.", "We haven't compared a gradient at W1 and W2 with measurement, so the known error doesn't cover it."], "values": {"sites": {"W1": {"Vzz_1e21_V_per_m2": -7.45, "asymmetry": 0.1}, "W2": {"Vzz_1e21_V_per_m2": -7.5, "asymmetry": 0.07}, "Ru1": {"Vzz_1e21_V_per_m2": -4.52, "asymmetry": 0.43, "isotope": "101Ru", "quadrupole_coupling_size_MHz": 50.3, "highest_NQR_line_MHz": 14.6}, "Ru2": {"Vzz_1e21_V_per_m2": -4.68, "asymmetry": 0.27, "isotope": "101Ru", "quadrupole_coupling_size_MHz": 52.1, "highest_NQR_line_MHz": 15.4}, "Ru3": {"Vzz_1e21_V_per_m2": -5.27, "asymmetry": 0.06, "isotope": "101Ru", "quadrupole_coupling_size_MHz": 58.6, "highest_NQR_line_MHz": 17.6}, "Ir1": {"Vzz_1e21_V_per_m2": -8.31, "asymmetry": 0.39, "Vzz_axis": "along b", "isotope": "191Ir", "quadrupole_coupling_size_MHz": 164, "highest_NQR_line_MHz": 84.1}, "Ir2": {"Vzz_1e21_V_per_m2": -9.32, "asymmetry": 0.3, "Vzz_axis": "along b", "isotope": "191Ir", "quadrupole_coupling_size_MHz": 184, "highest_NQR_line_MHz": 93.3}, "Ir3": {"Vzz_1e21_V_per_m2": -10.1, "asymmetry": 0.24, "Vzz_axis": "along b", "isotope": "191Ir", "quadrupole_coupling_size_MHz": 199, "highest_NQR_line_MHz": 101}}}, "structure": {"cell": {"a": 5.466, "b": 4.367, "c": 5.484, "beta": 119.74}, "sites": [["W", "1a", 0, 0, 0], ["W", "1b", 0.3325, 0.5, 0.6722], ["Ru", "1a", 0.5013, 0, 0.0058], ["Ru", "1a", 1, 0, 0.5057], ["Ru", "1b", 0.8356, 0.5, 0.6695], ["Ir", "1a", 0.5024, 0, 0.5039], ["Ir", "1b", 0.3366, 0.5, 0.1701], ["Ir", "1b", 0.8333, 0.5, 0.1703]], "relaxed_in": "r²SCAN", "starting_structure": "a calculated one from the Open Quantum Materials Database"}, "ground_state": {"method": "r²SCAN", "program": "dft", "energy_above_hull_meV_per_atom": 0, "magnetic_order": "none"}, "notes_on_the_results": {"notes": ["By Löwdin's projections in the DFT code, Ir1's d orbitals hold 7.84 electrons, and dxy + dx²−y² − (dxz + dyz)/2 − dz² is +0.01, with z along the axis of Vzz; Ir2's d orbitals hold 7.83 electrons, and dxy + dx²−y² − (dxz + dyz)/2 − dz² is 0.00, with z along the axis of Vzz; Ir3's d orbitals hold 7.84 electrons, and dxy + dx²−y² − (dxz + dyz)/2 − dz² is −0.01, with z along the axis of Vzz. These counts move charge from anions to cations, so they compare only between sites with like neighbours, and to about 0.03 electron. A positive imbalance makes Vzz more positive, but uneven p orbitals, which aren't counted, often outweigh it.", "The gradient at Ir1, Ir2 and Ir3 is less sure than the known error says.", "At W1, W2, Ru1, Ru2 and Ru3, a coarser mesh of k-points may change the gradient by up to a quarter, or by 0.04 × 10²¹ V/m² where it is small."]}, "run_times": {"this_property": ["r²SCAN single point with electric field gradients (8 atoms, 3,510 k-points): 2.9 min on 16 vCPUs (Intel Xeon).", "r²SCAN single point with electric field gradients on a coarser k-mesh as a check (8 atoms, 1,728 k-points): 2.5 min on 4 vCPUs (Intel Xeon).", "r²SCAN single point (8 atoms, 768 k-points): 27 s on 16 vCPUs (AMD EPYC).", "Together these used 63 vCPU-minutes."]}}